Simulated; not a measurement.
{"formula": "Ce2H4Se", "space_group": "R-3m", "property": "a calculation that gave no result", "of": {"calculation": "an absorption spectrum", "settings": {"gap": "HSE06", "wavelength": 589, "thickness": 500}}, "method": {"name": "an absorption spectrum, for the crystal as relaxed in r²SCAN", "program": "dft"}, "notes": ["The remaining notes are on the crystal's structure and ground state.", "r²SCAN leaves the 4f electron of trivalent Ce at the Fermi level, which can make an insulator a metal. A partly filled 4f shell has several states in r²SCAN, and a calculation can end in one that is up to 0.1 eV per atom above the lowest.", "Beside the open 4f shell of trivalent Ce, Eu or Yb, the gap in r²SCAN usually opens at the 4f levels, and was 4 to 8 times too narrow in our tests on five oxides.", "r²SCAN can choose the wrong magnetic order, or give one to a crystal that really has none."], "caution": "The crystal's structure or ground state is in some doubt; see the notes after the results.", "structure": {"cell": {"a": 3.99, "c": 22.441}, "sites": [["Ce", "6c", 0, 0, 0.2427], ["H", "6c", 0, 0, 0.1361], ["H", "6c", 0, 0, 0.4332], ["Se", "3a", 0, 0, 0]], "relaxed_in": "r²SCAN", "starting_structure": "a calculated one, made by putting other elements into a structure from the Materials Project or the Crystallography Open Database and relaxing it with the learned potential PET-OMat"}, "notes_on_the_results": {"notes": ["The electrons settled in another state when the spectrum was calculated.", "The remaining notes are on the crystal's structure and ground state.", "The magnetic order is undecided, since the runs disagree on how the lowest states rank.", "Relaxing the crystal in its magnetic order failed or led to another order, so its structure is not its own minimum.", "A distortion to a lower symmetry strains the crystal by up to 0.5%, which is averaged out in the structure that is given."]}, "run_times": {"this_calculation": ["r²SCAN single point with independent-particle optics (14 atoms, 200 k-points, 92 empty bands, k·p interpolation between the k-points, spin-polarised): 14 min on 16 vCPUs (Intel Xeon)."], "relaxation_and_ground_state": ["r²SCAN single point, 12 runs: from 10 s (7 atoms, 392 k-points, light settings) to 35 min (14 atoms, 200 k-points, spin-polarised) on 4 vCPUs, summing to 59 min.", "r²SCAN single point, 8 runs (spin-polarised): from 16 s (14 atoms, 200 k-points) to 99 s (14 atoms, 196 k-points, light settings) on 16 vCPUs, summing to 8.0 min.", "r²SCAN single point (14 atoms, 525 k-points, spin-polarised): 2.3 min on one H100 GPU.", "r²SCAN relaxation, 2 runs (spin-polarised): 11 s (7 atoms, 400 k-points, 7 steps) and 77 s (14 atoms, 120 k-points, 6 steps) on one H100 GPU.", "r²SCAN relaxation (14 atoms, 120 k-points, spin-polarised, 6 steps): 1.9 min on 16 vCPUs (AMD EPYC).", "r²SCAN relaxation, 3 runs (14 atoms, spin-polarised): from 2.8 min to 20 min (both of those: 200 k-points, 6 steps) on 4 vCPUs (Intel Xeon), summing to 41 min.", "r²SCAN relaxation, with its SCF unconverged (14 atoms, 120 k-points, spin-polarised): 46 s on 16 vCPUs (Intel Xeon).", "r²SCAN relaxation, with its SCF unconverged (14 atoms, 120 k-points, spin-polarised): 6.9 min on 4 vCPUs (Intel Xeon 6975P-C).", "r²SCAN single point with band energies (14 atoms, 200 k-points, bands at 197 k-points, spin-polarised): 9.6 min on 4 vCPUs (AMD EPYC).", "r²SCAN single point with band energies, 4 runs (14 atoms, 200 k-points, spin-polarised): from 74 s (bands at 11 k-points) to 4.9 min (bands at 197 k-points) on 16 vCPUs, summing to 10 min.", "HSE06 single point with band energies (14 atoms, 36 k-points, bands at 5 k-points, spin-polarised): 3.5 min on 16 vCPUs (AMD EPYC).", "Together these used 14 vCPU-hours and 3.8 min of an H100."]}}